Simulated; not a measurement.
{"formula": "C6O10N10F2", "space_group": "P2_1/c", "property": "electric field gradients and quadrupole couplings", "method": {"name": "r²SCAN+rVV10", "program": "dft", "known_error": "In our tests on 74 crystals, 83 quadrupole couplings of various elements lay typically 10% from the measured ones, and within 25% four times in five, though small ones can be far off."}, "notes": ["The gradients are for atoms at rest. Vzz is the tensor's principal value of largest size. A coupling is the size of eQVzz/h, for the isotope's tabulated quadrupole moment Q (Stone, IAEA, INDC(NDS)-0833, 2021). A site's number counts its element's sites in the structure's order.", "The remaining notes are on the crystal's structure and ground state.", "In a crystal of molecules, the gap in r²SCAN+rVV10 was typically 35 to 45% narrower than by G₀W₀ in our tests."], "caution": "Some of these results are doubtful; see the notes after them.", "values": {"sites": {"C1": {"Vzz_1e21_V_per_m2": 0.98, "asymmetry": 0.67}, "C2": {"Vzz_1e21_V_per_m2": -2.33, "asymmetry": 0.87}, "C3": {"Vzz_1e21_V_per_m2": 0.94, "asymmetry": 0.37}, "O1": {"Vzz_1e21_V_per_m2": -21.9, "asymmetry": 0.53, "isotope": "17O", "quadrupole_coupling_size_MHz": 13.6, "highest_NQR_line_MHz": 3.88}, "O2": {"Vzz_1e21_V_per_m2": -22.4, "asymmetry": 0.56, "isotope": "17O", "quadrupole_coupling_size_MHz": 13.9, "highest_NQR_line_MHz": 3.94}, "O3": {"Vzz_1e21_V_per_m2": -22.1, "asymmetry": 0.55, "isotope": "17O", "quadrupole_coupling_size_MHz": 13.7, "highest_NQR_line_MHz": 3.9}, "O4": {"Vzz_1e21_V_per_m2": 19.4, "asymmetry": 0.32, "isotope": "17O", "quadrupole_coupling_size_MHz": 12.0, "highest_NQR_line_MHz": 3.53}, "O5": {"Vzz_1e21_V_per_m2": -21.5, "asymmetry": 0.58, "isotope": "17O", "quadrupole_coupling_size_MHz": 13.3, "highest_NQR_line_MHz": 3.77}, "N1": {"Vzz_1e21_V_per_m2": -1.44, "asymmetry": 0.24, "Vzz_axis": "at 65° to its shortest bond (to O)", "isotope": "14N", "quadrupole_coupling_size_MHz": 0.712, "highest_NQR_line_MHz": 0.577}, "N2": {"Vzz_1e21_V_per_m2": -10.9, "asymmetry": 0.3, "Vzz_axis": "at 57° to its shortest bond (to N)", "isotope": "14N", "quadrupole_coupling_size_MHz": 5.41, "highest_NQR_line_MHz": 4.46}, "N3": {"Vzz_1e21_V_per_m2": -11.1, "asymmetry": 0.6, "Vzz_axis": "at 30° to its shortest bond (to C)", "isotope": "14N", "quadrupole_coupling_size_MHz": 5.48, "highest_NQR_line_MHz": 4.94}, "N4": {"Vzz_1e21_V_per_m2": -1.46, "asymmetry": 0.31, "Vzz_axis": "at 62° to its shortest bond (to O)", "isotope": "14N", "quadrupole_coupling_size_MHz": 0.72, "highest_NQR_line_MHz": 0.596}, "N5": {"Vzz_1e21_V_per_m2": -11.6, "asymmetry": 0.6, "Vzz_axis": "at 30° to its shortest bond (to C)", "isotope": "14N", "quadrupole_coupling_size_MHz": 5.76, "highest_NQR_line_MHz": 5.18}, "F": {"Vzz_1e21_V_per_m2": 29.6, "asymmetry": 0.04}}}, "structure": {"cell": {"a": 7.104, "b": 7.616, "c": 14.172, "beta": 118.42}, "sites": [["C", "4e", 0.199, 0.138, 0.0081], ["C", "4e", 0.2331, 0.2422, 0.6909], ["C", "4e", 0.2761, 0.2463, 0.5982], ["O", "4e", 0.0645, 0.7097, 0.7813], ["O", "4e", 0.0717, 0.5761, 0.919], ["O", "4e", 0.3355, 0.539, 0.2691], ["O", "4e", 0.4336, 0.1915, 0.5065], ["O", "4e", 0.4394, 0.6762, 0.6585], ["N", "4e", 0.0072, 0.1691, 0.6599], ["N", "4e", 0.0491, 0.0045, 0.973], ["N", "4e", 0.3004, 0.1747, 0.9537], ["N", "4e", 0.3933, 0.1119, 0.7767], ["N", "4e", 0.419, 0.143, 0.5955], ["F", "4e", 0.2565, 0.1048, 0.2386]], "relaxed_in": "r²SCAN+rVV10", "starting_structure": "a measured one from the Crystallography Open Database"}, "ground_state": {"method": "r²SCAN+rVV10", "program": "dft", "energy_above_hull_meV_per_atom": 909, "magnetic_order": "none"}, "notes_on_the_results": {"notes": ["By Löwdin's projections, N2's p orbital along the axis of Vzz holds 1.55 electrons, and the two across it 1.04 each on average; N3's p orbital along the axis of Vzz holds 1.51 electrons, and the two across it 1.01 each on average; N5's p orbital along the axis of Vzz holds 1.51 electrons, and the two across it 1.00 each on average. These counts move charge from anions to cations, so they compare only between sites with like neighbours, and to about 0.03 electron. In our tests such counts followed large changes of a gradient, but not always those of about 10%.", "Where the asymmetry is near 1, Vzz's sign and axis say little."]}, "run_times": {"this_property": ["r²SCAN+rVV10 single point with electric field gradients (56 atoms, 75 k-points): 53 s on 16 vCPUs (Intel Xeon).", "r²SCAN+rVV10 single point (56 atoms, 75 k-points): 55 s on 16 vCPUs (Intel Xeon).", "Together these used 29 vCPU-minutes."]}}